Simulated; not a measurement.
{"formula": "CaNbAl11", "space_group": "C2/m", "property": "orbital make-up of the electronic states", "method": {"name": "r²SCAN, with Löwdin's projections of the states", "program": "our DFT code", "known_error": "In our tests on 61 crystals, our DFT code and VASP agreed within 0.05 eV on a centre and 1 point on a share nine times in ten, but another choice of orbitals often changes a share by 10 to 60% of itself, and typically moves a centre by 0.1 eV, or by 0.3 for an early metal's d and 0.7 for a metal's p."}, "notes": ["Our DFT code projects the states on free atoms' orbitals, made orthogonal by Löwdin's method, and our own script averages over energy, so counts and shares are approximate.", "A shell's centre is the mean energy of the middle 80% of its filled states, over all its element's atoms, and its marks are the means around their 10% and 90% points. Its count includes its share of the bonds, so a formally empty shell has one too.", "Energies are from the Fermi level, and states are counted down to −17 eV. A shell may have gaps between its marks, so its centre is a mean and needn't be a level. Weight in a distant band can pull a mark far out, and the centre too.", "Densities of states are of both spins, and are converged to about 5%, except beside narrow peaks and in dips. Those at the Fermi level are averaged over about 0.1 eV, so beside a steep edge they take in its tail.", "The rest of the states lies in shells that aren't named, such as most elements' outer s, or in no orbital, as between the atoms. Most metals' empty p shells aren't projected on, so their neighbours' counts and shares take in part of that weight.", "The empty d shell of Ca is projected on for the shares, and not for the counts.", "The d shell of Ca is wide enough to take in part of the neighbours' states, so its weight at the Fermi level can be too high."], "structure": {"cell": {"a": 5.33, "b": 13.194, "c": 7.018, "beta": 110.93}, "sites": [["Ca", "2a", 0, 0, 0], ["Nb", "2c", 0, 0, 0.5], ["Al", "2d", 0, 0.5, 0.5], ["Al", "4e", 0.25, 0.25, 0], ["Al", "8j", 0.1163, 0.3884, 0.2195], ["Al", "8j", 0.1644, 0.1753, 0.3586]], "relaxed_in": "r²SCAN", "starting_structure": "a calculated one from the Alexandria database"}, "values": {"filled_shells": {"Nb 4d": {"electrons_per_atom": 5.0, "centre_eV": -2.08, "lower_mark_eV": -5.0, "upper_mark_eV": -0.5}, "Al 3p": {"electrons_per_atom": 2.1, "centre_eV": -3.91, "lower_mark_eV": -8.2, "upper_mark_eV": -0.8}}, "states_at_the_fermi_level_per_eV_per_atom": 0.31, "mean_states_per_eV_per_atom_in_ranges_from_the_fermi_level": {"−1.5 to 0 eV": 0.44, "−0.3 to 0 eV": 0.33, "0 to 0.3 eV": 0.3, "0 to 1.5 eV": 0.4}, "shares_at_the_fermi_level_percent": {"Al 3p": 49, "Nb 4d": 21, "Ca 3d": 6, "the rest": 24}, "states_at_the_fermi_level_per_eV_per_atom_of_its_element": {"Ca 3d": 0.24, "Nb 4d": 0.84, "Al 3p": 0.18}}, "ground_state": {"method": "r²SCAN", "program": "our DFT code", "energy_above_hull_meV_per_atom": 70, "magnetic_order": "none"}, "notes_on_the_results": {"notes": ["Within 1.5 eV of the Fermi level the density of states, per eV and atom and averaged over about 0.1 eV, is highest (0.55) at −1.20 eV. Within 1.5 eV of the Fermi level it is lowest (0.29) at +0.15 eV."]}, "run_times": {"this_property": ["Our DFT code, r²SCAN single point with density of states, 2 runs (13 atoms, 384 k-points, 1,960-point k-mesh for the density of states): 35 s each on 16 vCPUs (AMD EPYC).", "Of these, the runs added for the analysis of the shells (methods run: r²SCAN) used 9.3 vCPU-minutes.", "Of these, the runs added for the analysis of the Fermi level (methods run: r²SCAN) used 9.3 vCPU-minutes.", "A calculation may also rest on runs that weren't added for it."]}}